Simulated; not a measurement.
{"formula": "Ni5Pt3", "space_group": "P4/mmm", "property": "Bader charges", "method": {"name": "r²SCAN, with Bader's analysis of the density", "program": "our DFT code", "known_error": "In our tests on over 100 crystals, our DFT code's and VASP's mean charges of an element differed by 0.01 e in the median, and by about 0.3 e at most, in perchlorates, where our DFT code's match a calculation with all the electrons."}, "notes": ["Sites are numbered by element in the order of the structure's list, and are given only where an element's atoms differ by 0.05 e or more.", "A Bader charge is not an oxidation state: in a salt it's usually smaller, and in an alloy it also counts how the atoms share the space.", "Our own script averages the atoms' charges, and gives any maximum of the density on a bond between two like atoms of a non-metal or metalloid to those atoms.", "Electrons between the atoms, as in an electride, count as an atom's unless the density has a maximum there.", "The values leave out spin–orbit coupling.", "The remaining notes are on the crystal's structure and ground state.", "r²SCAN can give a metal moments that are too large, or that the real one lacks, and can choose the wrong order."], "caution": "The crystal's structure or ground state is in some doubt; see the notes after the results.", "values": {"mean_charges_e": {"Ni": 0.25, "Pt": -0.42}, "charges_of_unlike_sites_e": {"Ni1": 0.43, "Ni2": 0.21, "Ni3": 0.21}, "mean_basin_volumes_Å3": {"Ni": 10.3, "Pt": 16.1}}, "structure": {"cell": {"a": 2.68, "c": 13.931}, "sites": [["Ni", "1a", 0, 0, 0], ["Ni", "2g", 0, 0, 0.2601], ["Ni", "2h", 0.5, 0.5, 0.37], ["Pt", "1b", 0, 0, 0.5], ["Pt", "2h", 0.5, 0.5, 0.1299]], "relaxed_in": "r²SCAN", "starting_structure": "a calculated one from the Alexandria database"}, "ground_state": {"method": "r²SCAN", "program": "our DFT code", "energy_above_hull_meV_per_atom": 37, "magnetic_order": "ferromagnetic"}, "notes_on_the_results": {"notes": ["The remaining notes are on the crystal's structure and ground state.", "Another structure of this formula, one from Alexandria in space group Cmmm, lies 23 meV per atom below the crystal."]}, "run_times": {"this_property": ["Our DFT code, r²SCAN single point with Bader charges (8 atoms, 900 k-points, spin-polarised): 1.8 min on 4 vCPUs (AMD EPYC)."]}}